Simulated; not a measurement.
{"formula": "LaW2Ge2C", "space_group": "P4/mmm", "property": "plasma frequency and Fermi velocity", "method": {"name": "r²SCAN", "program": "The DFT code and BoltzTraP2 26.3.1", "known_error": "In our tests on 28 metals, its plasma frequencies missed the measured ones by 13% in the median and were mostly too high, most of all in the magnets Fe and FeSn, at 1.7 and 2.6 times the measured."}, "notes": ["BoltzTraP2 interpolated the bands from 189 irreducible k-points. The sums over the Fermi surface are at 300 K, without spin–orbit coupling. The plasma frequency is Drude's, unscreened. All electrons are taken to have one mean free path λ, which isn't calculated. Correlations that make electrons heavier are left out."], "structure": {"cell": {"a": 4.249, "c": 5.646}, "sites": [["La", "1a", 0, 0, 0], ["W", "2e", 0, 0.5, 0.5], ["Ge", "2h", 0.5, 0.5, 0.2216], ["C", "1b", 0, 0, 0.5]], "relaxed_in": "r²SCAN", "starting_structure": "a calculated one from the Alexandria database"}, "values": {"plasma_frequency_eV": 3.82, "rms_fermi_velocity_1e5_m_per_s": 5.1, "resistivity_times_mean_free_path_1e-16_ohm_m2": 18.1, "lowest_plasma_frequency_eV": 3.0, "highest_plasma_frequency_eV": 4.17, "resistivity_times_mean_free_path_along_best_axis_1e-16_ohm_m2": 15.7, "resistivity_times_mean_free_path_along_worst_axis_1e-16_ohm_m2": 26.4}, "ground_state": {"method": "r²SCAN", "program": "dft", "energy_above_hull_meV_per_atom": 105, "magnetic_order": "none"}, "notes_on_the_results": {"notes": ["The plasma frequency is 4.17 eV in the ab plane and 3.00 along c, with a root mean square of 3.82. On their own k-mesh, these sums have 0.36 states per eV and atom at the Fermi level.", "The resistivity times λ is 15.7 × 10⁻¹⁶ Ω m² in the ab plane and 26.4 along c, with a harmonic mean of 18.1."]}, "run_times": {"this_property": ["r²SCAN single point with band energies, 3 runs (6 atoms, 567 k-points): from 18 s (bands at 84 k-points) to 31 s (bands at 320 k-points) on 4 vCPUs (Intel Xeon), summing to 69 s.", "BoltzTraP2, band interpolation and Boltzmann transport, 2 runs (6 atoms, 5 bands): 5 s (84 irreducible k-points) and 5 s (189 irreducible k-points) on 4 vCPUs (AMD EPYC).", "Together these used 5.3 vCPU-minutes."]}}